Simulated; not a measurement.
{"formula": "Ba2CaF6", "space_group": "Immm", "property": "point defect", "of": {"defect": "Ni on Ca's site"}, "method": {"name": "r²SCAN supercell at one k-point, searched from several starting structures in PBEsol, corrected for its size, and set against HSE06's band edges", "program": "VASP 6.6.1, with our DFT code for the band edges and the permittivity, and pydefect 0.10.1 for the correction", "known_error": "Twenty-nine levels of Ti to Cu, nearly all in tetrahedral semiconductors, were 0.2 eV from measured ones on average, but both in gaps of over 3.5 eV were 0.8 too high; formation energies were 0.5 eV off for Schottky and Frenkel pairs, nearly all in halides, and a like calculation of neutral oxygen vacancies was 0.8 eV off."}, "notes": ["Charges from +2 to −4 were calculated, in a supercell of 72 atoms whose images lie 10.3 Å apart. There, at one mean-value k-point, away from Γ, VASP relaxed 38 defect structures with PBEsol, and then, with r²SCAN, the best at each charge that the defect held. A relaxation stops, often at its first step in the second functional, once it is predicted to gain under 4 meV more in the first or 8 meV in the second, and that gain is counted. One that runs out of steps may have up to 50 meV left. The size correction (after Kumagai and Oba) uses a static permittivity of 7.6 to 11.1 by axis.", "An electron that might trap itself beside it wasn't sought. Only the nearest neighbours are listed, so longer bonds may be left out.", "The remaining notes are on the crystal's structure and ground state.", "The gap of a halide in r²SCAN is typically 25 to 35% too narrow, by our tests."], "caution": "Some of these results are doubtful; see the notes after them.", "structure": {"cell": {"a": 4.219, "b": 5.993, "c": 12.493}, "sites": [["Ba", "4i", 0, 0, 0.3368], ["Ca", "2a", 0, 0, 0], ["F", "4h", 0, 0.278, 0.5], ["F", "8l", 0, 0.2347, 0.1536]], "relaxed_in": "r²SCAN", "starting_structure": "a calculated one from the Alexandria database"}, "values": {"stable_charges": null, "transition_levels": null, "formation_energy_with_fermi_level_at_valence_band_top_eV": null, "formation_energy_with_fermi_level_in_mid_gap_eV": null}, "ground_state": {"method": "r²SCAN", "program": "our DFT code", "energy_above_hull_meV_per_atom": 43, "magnetic_order": "none"}, "notes_on_the_results": {"notes": ["The band edges are HSE06's, by our DFT code, 8.7 eV apart. Aligned by the mean electrostatic potential, HSE06's valence-band top lies 1.02 eV below r²SCAN's, and its conduction-band bottom 0.39 eV above r²SCAN's, whose gap is 7.25 eV with the supercell's settings. Unless it is said below, a deep level stays put while those edges move, so its depth changes by that edge's shift.", "The defect's levels aren't settled, since at a charge of +2, +1, −2 and −4 a run didn't finish or didn't settle.", "The study goes on without counting those runs of the defect, so none of the numbers below is settled. As the Fermi level rises through the gap, the defect's charge goes from +2 to +1, then 0, then −1, then −2, then −3, then −4. (+2/+1) lies 0.99 eV above the valence-band top and 7.67 eV below the conduction-band bottom. (+1/0) lies 2.50 eV above the valence-band top and 6.15 eV below the conduction-band bottom. (0/−1) lies 5.50 eV above the valence-band top and 3.16 eV below the conduction-band bottom. (−1/−2) lies 7.62 eV above the valence-band top and 1.04 eV below the conduction-band bottom. (−2/−3) lies 7.97 eV above the valence-band top and 0.69 eV below the conduction-band bottom. (−3/−4) lies 8.12 eV above the valence-band top and 0.54 eV below the conduction-band bottom.", "At a charge of 0, with two unpaired electrons and 92% of the atoms' spin on one Ni, it has 5 F at 2.02 to 2.69 Å, where Ca had 8 F at 2.38 to 2.49 Å (of which 3 F are now 2.71 to 2.77 Å away). At a charge of −1, with one unpaired electron and 91% of the atoms' spin on one Ni, it has 4 F at 1.99 to 2.02 Å, where Ca had 8 F at 2.38 to 2.49 Å (of which 4 F are now 3.66 to 4.05 Å away), and lies 1.4 Å off the site. At a charge of +1, with three unpaired electrons and 74% of the atoms' spin on one Ni, it has 6 F at 1.89 to 2.11 Å, where Ca had 8 F at 2.38 to 2.49 Å (of which 2 F are now 3.18 Å away). At a charge of +2, it has 6 F at 1.80 Å, where Ca had 8 F at 2.38 to 2.49 Å (of which 2 F are now 3.44 to 3.62 Å away), and lies 0.4 Å off the site, and 7 F atoms have moved 0.7 to 0.9 Å off their sites. At a charge of −2, it has 3 F at 1.87 to 2.60 Å, where Ca had 8 F at 2.38 to 2.49 Å (of which 5 F are now 3.70 to 4.04 Å away), and lies 1.5 Å off the site, and one F atom has moved 2.1 Å away from the defect's site.", "Formation energy, not settled: 1.49 eV with the Fermi level in mid-gap (−2.00 eV at the valence-band top and −3.93 eV at the conduction-band bottom), under the conditions of growth that favour the defect most, with chemical potentials, counted from the elements at 0 K, of 0.00 eV for Ni and −5.82 eV for Ca, in equilibrium with solid BaF₂ from the Materials Project, solid CaF₂ from the Materials Project and solid Ba₂NiF₆ from the Materials Project. Where the energy is below zero, the defect would form until it had moved the Fermi level. These energies put the crystal 43 meV per atom above its competing phases of other formulas, so it is taken as level with them, which narrows the chemical potentials' range or fixes them.", "At a charge of −1 the defect can capture a hole from the valence-band top, which frees 5.50 eV. Its luminescence isn't settled, since its levels aren't, so these numbers are only for information. The atoms then move, by 12.9 amu^½ Å in mass-weighted distance, and give 1.87 eV to phonons, so the emission peaks at 3.63 eV. Of that relaxation, 0.57 eV is the correction for the cell's size, mostly for the ions' polarisation beyond it. The motion and its forces are only those within the cell. By the forces that set off that motion, the phonons' mean energy is 33 meV, and so the Huang–Rhys factor is 57. That makes the band 0.58 eV wide at half its height in the cold, and 0.78 eV at 300 K. The two states' parabolas cross 1.8 eV up, which is the classical barrier to capture without light. Any error in HSE06's gap passes into these energies.", "At a charge of +2, +1, −2 and −4 at least one starting structure didn't settle, or rearranged the whole cell, and is left out. Where Ni has a partly filled d or f shell, its levels are less sure, since r²SCAN misplaces such a shell."]}, "run_times": {"this_property": ["Our DFT code, r²SCAN single point (9 atoms, 64 k-points): 6 s on 4 vCPUs (Intel Xeon).", "Our DFT code, HSE06 single point with band energies (9 atoms, 48 k-points, bands at 5 k-points): 29 s on 16 vCPUs (AMD EPYC).", "Our DFT code, r²SCAN single point with band energies (9 atoms, 135 k-points, bands at 4 k-points): 9 s on 4 vCPUs (Intel Xeon).", "Our DFT code, r²SCAN DFPT Γ-point phonons, permittivity and Born charges with their ground state (9 atoms, 64 k-points, further k-points of its own for the field's response): 17 s on 16 vCPUs (AMD EPYC).", "pydefect, finite-size charge corrections, 31 runs: 1 to 4 s each on 4 vCPUs, summing to 72 s.", "Its runs, timed or not, include those on the perfect crystal, and any on an element, but not those behind its hull of competing phases."]}}